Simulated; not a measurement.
{"formula": "CaMg3O4", "space_group": "Cmmm", "property": "spin–orbit splittings at the band edges", "method": {"name": "r²SCAN with spin–orbit coupling", "program": "dft", "known_error": "In our tests on 11 semiconductors with no atom heavier than tellurium, r²SCAN's split-off energies were typically 5% under the measured ones (in Carrier and Wei, arXiv:cond-mat/0403409), while its gaps are usually too narrow, and its spin splittings have had only one test against measurement (Sakano et al., arXiv:1205.3005)."}, "notes": ["The bands, and so the gap, were made self-consistent with spin–orbit coupling, with no atom moved.", "The crystal has an inversion, which with time reversal keeps every level twofold, so no band's spins are split.", "The remaining notes are on the crystal's structure and ground state.", "The gap in r²SCAN is typically 20 to 30% too narrow, by our tests."], "structure": {"cell": {"a": 6.194, "b": 8.747, "c": 3.089}, "sites": [["Ca", "2a", 0, 0, 0], ["Mg", "2b", 0.5, 0, 0], ["Mg", "4f", 0.25, 0.25, 0.5], ["O", "4h", 0.268, 0, 0.5], ["O", "4i", 0, 0.2588, 0]], "relaxed_in": "r²SCAN", "starting_structure": "a calculated one from the Alexandria database"}, "values": {"r²SCAN_gap_without_the_coupling_eV": 4.97, "r²SCAN_gap_with_the_coupling_eV": 4.96, "valence_top_at": "Γ", "conduction_bottom_at": "Γ", "valence_spin_splitting_meV": 0, "valence_spin_splitting_coefficient_α_eV_Å": 0, "conduction_spin_splitting_meV": 0, "conduction_spin_splitting_coefficient_α_eV_Å": 0}, "ground_state": {"method": "r²SCAN", "program": "dft", "energy_above_hull_meV_per_atom": 97, "magnetic_order": "none"}, "notes_on_the_results": {"notes": ["Without the coupling, the valence edge at Γ has three levels within 92 meV. With it, the second pair of levels there lies 81 meV lower than the first, and the third 109 meV lower. The closest fit to one threefold level has a split-off energy of 38 meV. That doesn't count as a value, since unrelated levels can fit so small an energy by chance.", "Without the coupling, the conduction edge isn't a threefold level that lies clear of the other bands, so it gets no split-off energy."]}, "run_times": {"this_property": ["r²SCAN+SOC single point with band energies (8 atoms, 120 k-points, with a search for the band edges over many further k-points): 6 s on 16 vCPUs (AMD EPYC)."]}}